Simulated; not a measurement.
{"material": "α-FeSi₂ on N-terminated diamond(001)", "family": "contacts to diamond", "design": {"semiconductor": "diamond", "face": "(001)", "contact": "alpha-FeSi2", "termination": "N"}, "name": "α-FeSi₂ on N-terminated diamond(001)", "semiconductor": "diamond", "semiconductor_face": "(001)", "contact": "alpha-FeSi2", "contact_structure": "tetragonal", "contact_space_group": "P4/mmm", "spin": "none, so any magnetic order is left out", "terminating_element": "N", "segregated_element": null, "method": "Periodic cells of alternating semiconductor and contact, each with two interfaces and its own orientation of the contact, which takes the strain. The learned potential PET-MAD chose each cell's endings and arrangement. Our DFT code then relaxed all but the semiconductor's middle in r²SCAN (PAW, 480 eV). A barrier joins r²SCAN's Fermi level to the bulk's HSE06 band edges through the electrostatic potential in that middle, with spin–orbit coupling in the valence edge. It and the interface energy are means of the cell's two interfaces. The interface energy is against the bulk semiconductor and the strained contact, whose strain energy is the learned potential's, at the chemical potentials given, which are in the middle of any range that is left free, and against the pure element for any added atoms. That with no reservoir has each cell at the potentials that favour it least, of those that the two crystals allow. A relaxation has settled once its forces are under 0.12 eV/Å and the next step promises under 0.03 eV, or once they are under 0.35 eV/Å and two steps have gained under 0.03 eV.", "check_against_measurements": {"summary": "This method failed its comparison with measurements on such contacts. Against published hole barriers of 38 contacts on bare or terminated diamond, it was 0.62 eV off (root mean square), and 0.31 eV too high on average. The difference between two contacts or terminations was 0.66 eV off, which ties with the 0.67 eV of predicting none. Compounds and interface energies are unchecked. That comparison came before terminated faces were made to keep their order, and a rerun of most of those cases was no better. The calculated gap is 5.30 eV, against a measured 5.47 (as quoted by Baumann and Nemanich, Journal of Applied Physics 83, 2072, 1998). So these values are this method's, and aren't known to be a real contact's.", "properties": {}}, "notes": ["every interface is clean and at 0 K; the search lets the outer 3 to 4 Å of each crystal mix, which for a reactive metal can take up most or all of the contact, as that may be only 11 Å thick", "the search is short and can miss the lowest arrangement, and the barriers have no image lowering or band bending", "the k-mesh is shifted to leave out the zone's centre, so states at a band's very edge aren't sampled; a negative barrier means that the Fermi level lies in the band, and its size is rough", "VASP supplied the band edges' small steps from the k-mesh to the true extrema, and the spin–orbit shift", "each face has one terminating atom for each of its outer atoms, and the search favoured arrangements that keep that layer on it under the contact"], "electron_barrier_eV": 2.83, "hole_barrier_eV": 2.47, "hse06_band_gap_eV": 5.3, "interface_energy_J_per_m2": 2.38, "interface_energy_with_no_reservoir_J_per_m2": 2.68, "values_are": "means over the cells", "cells_without_a_result": 0, "barrier_standard_error_eV": 0.47, "barrier_standard_error_is": "from these cells' scatter", "chemical_potentials_against_the_elements_eV": {"C": 0.0, "Fe": -0.32, "Si": -0.16}, "cells": [{"contact_face": "(001)", "contact_strains_percent": [-6.2, -6.2], "area_angstrom2": 25.4, "formula": "C76Fe16N8Si24", "electron_barrier_eV": 2.36, "hole_barrier_eV": 2.94, "interface_energy_J_per_m2": 2.97, "k_mesh": [6, 6, 1], "largest_force_eV_per_angstrom": 0.336, "relaxation_settled": true, "thickest_mixed_layer_angstrom": 0.0, "contact_atoms": 40, "contact_atoms_over_3.6_angstrom_from_the_semiconductors": 32, "structure_from_the_learned_potential": {"lattice_angstrom": [[5.035, 0.0, 0.0], [0.0, 5.035, 0.0], [1.244, -1.286, 36.174]], "species": ["Si", "Si", "Si", "Si", "Fe", "Fe", "Fe", "Fe", "N", "N", "N", "N", "C", "C", "C", "C", "C", "C", "C", "C", "C", "C", "C", "C", "C", "C", "C", "C", "C", "C", "C", "C", "C", "C", "C", "C", "C", "C", "C", "C", "C", "C", "C", "C", "C", "C", "C", "C", "C", "C", "C", "C", "C", "C", "C", "C", "C", "C", "C", "C", "C", "C", "C", "C", "C", "C", "C", "C", "C", "C", "C", "C", "C", "C", "C", "C", "C", "C", "C", "C", "C", "C", "C", "C", "C", "C", "C", "C", "N", "N", "N", "N", "Fe", "Fe", "Fe", "Fe", "Si", "Si", "Si", "Si", "Si", "Si", "Si", "Si", "Fe", "Fe", "Fe", "Fe", "Si", "Si", "Si", "Si", "Si", "Si", "Si", "Si", "Fe", "Fe", "Fe", "Fe", "Si", "Si", "Si", "Si"], "cartesian_positions_angstrom": [[5.034, 2.52, -10.805], [2.517, 2.52, -10.805], [2.516, 0.004, -10.805], [5.034, 0.004, -10.805], [1.258, 3.779, -9.401], [3.776, 3.778, -9.401], [3.776, 1.26, -9.399], [1.259, 1.261, -9.399], [3.78, 5.034, -7.964], [1.255, 2.525, -7.964], [1.264, 5.037, -7.964], [3.776, 2.523, -7.964], [0.004, 0.002, -7.117], [2.514, 2.515, -7.119], [5.032, 2.523, -7.113], [2.522, -0.001, -7.112], [-0.006, 1.26, -6.225], [5.033, 3.781, -6.221], [2.515, 3.771, -6.222], [2.514, 1.259, -6.222], [3.773, 3.773, -5.337], [1.252, 1.263, -5.34], [3.773, 1.258, -5.338], [1.256, 3.785, -5.336], [3.776, -0.002, -4.449], [1.26, 2.523, -4.45], [1.259, 0.008, -4.447], [3.777, 2.516, -4.447], [2.518, 2.518, -3.561], [2.518, 0.0, -3.561], [0.0, 2.518, -3.561], [0.0, 0.0, -3.561], [2.518, 3.777, -2.67], [2.518, 1.259, -2.67], [0.0, 3.777, -2.67], [0.0, 1.259, -2.67], [3.777, 1.259, -1.78], [3.777, 3.777, -1.78], [1.259, 1.259, -1.78], [1.259, 3.777, -1.78], [3.777, 2.518, -0.89], [3.777, 5.036, -0.89], [1.259, 2.518, -0.89], [1.259, 5.036, -0.89], [0.0, 0.0, 0.0], [0.0, 2.518, 0.0], [2.518, 0.0, 0.0], [2.518, 2.518, 0.0], [0.0, 1.259, 0.89], [0.0, 3.777, 0.89], [2.518, 1.259, 0.89], [2.518, 3.777, 0.89], [1.259, 3.777, 1.78], [1.259, 1.259, 1.78], [3.777, 3.777, 1.78], [3.777, 1.259, 1.78], [1.259, 0.0, 2.67], [1.259, 2.518, 2.67], [3.777, 0.0, 2.67], [3.777, 2.518, 2.67], [2.518, 2.518, 3.561], [2.518, 0.0, 3.561], [5.036, 2.518, 3.561], [5.036, 0.0, 3.561], [2.516, 3.775, 4.45], [2.514, 1.259, 4.449], [5.031, 3.778, 4.453], [-0.004, 1.258, 4.449], [1.258, 3.775, 5.341], [1.255, 1.26, 5.336], [3.774, 1.257, 5.337], [3.771, 3.777, 5.344], [1.253, 2.515, 6.23], [3.768, 2.514, 6.227], [1.254, 5.037, 6.228], [3.773, 0.002, 6.232], [2.513, 2.52, 7.118], [2.513, -0.004, 7.117], [-0.01, 2.512, 7.115], [-0.003, 0.007, 7.118], [2.511, 3.777, 8.006], [2.51, 1.258, 8.002], [-0.006, 3.777, 7.995], [-0.006, 1.26, 8.007], [1.251, 3.788, 8.891], [3.77, 1.265, 8.892], [3.773, 3.784, 8.89], [1.252, 1.269, 8.895], [3.774, 2.525, 9.744], [1.25, 2.53, 9.745], [3.772, 5.042, 9.745], [1.253, 5.045, 9.746], [2.513, 2.527, 11.18], [2.513, 0.009, 11.181], [-0.005, 2.527, 11.182], [-0.005, 0.009, 11.182], [1.258, 1.27, 12.582], [1.258, 3.787, 12.582], [3.774, 1.27, 12.582], [3.774, 3.787, 12.582], [1.252, 1.255, 14.92], [1.252, 3.773, 14.92], [3.769, 1.255, 14.92], [3.769, 3.773, 14.92], [5.028, 5.032, 16.364], [5.028, 2.514, 16.364], [2.511, 5.032, 16.364], [2.511, 2.514, 16.364], [1.253, 1.258, 17.812], [1.253, 3.775, 17.812], [3.771, 1.258, 17.812], [3.771, 3.775, 17.812], [1.25, 1.239, 20.14], [1.25, 3.757, 20.14], [3.768, 1.239, 20.14], [3.768, 3.757, 20.14], [5.026, 5.016, 21.588], [5.026, 2.498, 21.588], [2.509, 5.016, 21.588], [2.509, 2.498, 21.588], [1.251, 1.241, 23.031], [1.251, 3.759, 23.031], [3.769, 1.241, 23.031], [3.769, 3.759, 23.031]]}, "structure_relaxed_in_r2scan": {"lattice_angstrom": [[5.035, 0.0, 0.0], [0.0, 5.035, 0.0], [1.257, -1.254, 36.301]], "species": ["Si", "Si", "Si", "Si", "Fe", "Fe", "Fe", "Fe", "N", "N", "N", "N", "C", "C", "C", "C", "C", "C", "C", "C", "C", "C", "C", "C", "C", "C", "C", "C", "C", "C", "C", "C", "C", "C", "C", "C", "C", "C", "C", "C", "C", "C", "C", "C", "C", "C", "C", "C", "C", "C", "C", "C", "C", "C", "C", "C", "C", "C", "C", "C", "C", "C", "C", "C", "C", "C", "C", "C", "C", "C", "C", "C", "C", "C", "C", "C", "C", "C", "C", "C", "C", "C", "C", "C", "C", "C", "C", "C", "N", "N", "N", "N", "Fe", "Fe", "Fe", "Fe", "Si", "Si", "Si", "Si", "Si", "Si", "Si", "Si", "Fe", "Fe", "Fe", "Fe", "Si", "Si", "Si", "Si", "Si", "Si", "Si", "Si", "Fe", "Fe", "Fe", "Fe", "Si", "Si", "Si", "Si"], "cartesian_positions_angstrom": [[5.038, 2.518, -10.832], [2.52, 2.518, -10.832], [2.52, 0.0, -10.832], [5.038, 0.0, -10.832], [1.261, 3.776, -9.389], [3.779, 3.777, -9.39], [3.779, 1.259, -9.389], [1.261, 1.258, -9.389], [3.776, 5.037, -7.969], [1.26, 2.516, -7.969], [1.259, 5.033, -7.967], [3.777, 2.52, -7.968], [-0.002, 0.004, -7.122], [2.518, 2.51, -7.123], [5.037, 2.522, -7.126], [2.519, -0.002, -7.123], [-0.001, 1.265, -6.227], [5.035, 3.778, -6.231], [2.515, 3.771, -6.235], [2.516, 1.254, -6.224], [3.774, 3.779, -5.344], [1.256, 1.263, -5.335], [3.776, 1.252, -5.336], [1.259, 3.776, -5.343], [3.778, -0.005, -4.445], [1.258, 2.523, -4.447], [1.26, 0.0, -4.45], [3.775, 2.518, -4.453], [2.518, 2.518, -3.561], [2.518, 0.0, -3.561], [0.0, 2.518, -3.561], [0.0, 0.0, -3.561], [2.518, 3.777, -2.67], [2.518, 1.259, -2.67], [0.0, 3.777, -2.67], [0.0, 1.259, -2.67], [3.777, 1.259, -1.78], [3.777, 3.777, -1.78], [1.259, 1.259, -1.78], [1.259, 3.777, -1.78], [3.777, 2.518, -0.89], [3.777, 5.036, -0.89], [1.259, 2.518, -0.89], [1.259, 5.036, -0.89], [0.0, 0.0, 0.0], [0.0, 2.518, 0.0], [2.518, 0.0, 0.0], [2.518, 2.518, 0.0], [0.0, 1.259, 0.89], [0.0, 3.777, 0.89], [2.518, 1.259, 0.89], [2.518, 3.777, 0.89], [1.259, 3.777, 1.78], [1.259, 1.259, 1.78], [3.777, 3.777, 1.78], [3.777, 1.259, 1.78], [1.259, 0.0, 2.67], [1.259, 2.518, 2.67], [3.777, 0.0, 2.67], [3.777, 2.518, 2.67], [2.518, 2.518, 3.561], [2.518, 0.0, 3.561], [5.036, 2.518, 3.561], [5.036, 0.0, 3.561], [2.52, 3.776, 4.453], [2.515, 1.259, 4.454], [5.032, 3.776, 4.452], [0.002, 1.258, 4.453], [1.258, 3.774, 5.342], [1.258, 1.256, 5.351], [3.777, 1.26, 5.339], [3.776, 3.776, 5.344], [1.259, 2.518, 6.234], [3.779, 2.516, 6.231], [1.258, 5.029, 6.23], [3.776, 0.001, 6.227], [2.518, 2.517, 7.124], [2.516, -0.001, 7.121], [0.003, 2.517, 7.125], [0.0, -0.001, 7.12], [2.517, 3.776, 8.015], [2.518, 1.257, 8.016], [0.001, 3.776, 8.014], [-0.001, 1.256, 8.014], [1.259, 3.776, 8.908], [3.777, 1.26, 8.91], [3.778, 3.777, 8.907], [1.258, 1.26, 8.907], [3.778, 2.519, 9.749], [1.26, 2.517, 9.748], [3.776, 5.035, 9.748], [1.259, 5.036, 9.747], [2.519, 2.513, 11.169], [2.518, -0.005, 11.169], [0.001, 2.513, 11.169], [0.0, -0.005, 11.169], [1.259, 1.254, 12.612], [1.259, 3.772, 12.612], [3.777, 1.254, 12.612], [3.777, 3.772, 12.612], [1.259, 1.262, 14.959], [1.259, 3.78, 14.959], [3.777, 1.262, 14.959], [3.777, 3.78, 14.959], [5.036, 5.039, 16.418], [5.036, 2.521, 16.417], [2.518, 5.039, 16.417], [2.518, 2.521, 16.417], [1.259, 1.262, 17.872], [1.259, 3.78, 17.872], [3.777, 1.262, 17.872], [3.777, 3.78, 17.872], [1.259, 1.264, 20.21], [1.259, 3.782, 20.21], [3.777, 1.264, 20.21], [3.777, 3.782, 20.21], [5.036, 5.041, 21.664], [5.036, 2.523, 21.664], [2.518, 5.041, 21.664], [2.518, 2.523, 21.664], [1.259, 1.264, 23.122], [1.259, 3.782, 23.122], [3.777, 1.264, 23.123], [3.777, 3.782, 23.122]]}}, {"contact_face": "(100)", "contact_strains_percent": [-1.3, -6.2], "area_angstrom2": 25.4, "formula": "C72Fe10N8Si24", "electron_barrier_eV": 3.29, "hole_barrier_eV": 2.0, "interface_energy_J_per_m2": 1.79, "k_mesh": [6, 6, 1], "largest_force_eV_per_angstrom": 0.123, "relaxation_settled": true, "thickest_mixed_layer_angstrom": 0.0, "contact_atoms": 34, "contact_atoms_over_3.6_angstrom_from_the_semiconductors": 26, "structure_from_the_learned_potential": {"lattice_angstrom": [[5.035, 0.0, 0.0], [0.0, 5.035, 0.0], [-2.512, 1.253, 33.846]], "species": ["Si", "Si", "Si", "Si", "Fe", "Fe", "Si", "Si", "Si", "Si", "N", "N", "N", "N", "C", "C", "C", "C", "C", "C", "C", "C", "C", "C", "C", "C", "C", "C", "C", "C", "C", "C", "C", "C", "C", "C", "C", "C", "C", "C", "C", "C", "C", "C", "C", "C", "C", "C", "C", "C", "C", "C", "C", "C", "C", "C", "C", "C", "C", "C", "C", "C", "C", "C", "C", "C", "C", "C", "C", "C", "C", "C", "C", "C", "C", "C", "C", "C", "C", "C", "C", "C", "C", "C", "C", "C", "N", "N", "N", "N", "Si", "Si", "Si", "Si", "Fe", "Fe", "Si", "Si", "Si", "Si", "Fe", "Fe", "Si", "Si", "Si", "Si", "Fe", "Fe", "Si", "Si", "Si", "Si", "Fe", "Fe"], "cartesian_positions_angstrom": [[1.16, 2.518, -12.392], [1.16, 0.001, -12.392], [3.888, 5.036, -12.394], [3.888, 2.519, -12.394], [2.526, 1.256, -10.983], [2.526, 3.774, -10.983], [3.884, -0.001, -9.681], [1.161, 5.036, -9.683], [1.162, 2.518, -9.683], [3.885, 2.516, -9.682], [1.264, 5.038, -7.939], [3.768, 0.001, -7.937], [1.272, 2.52, -7.939], [3.774, 2.518, -7.938], [2.515, 5.038, -7.136], [-0.001, 0.001, -7.136], [5.042, 2.512, -7.139], [2.522, 2.52, -7.133], [0.006, 1.259, -6.225], [2.524, 1.259, -6.226], [2.517, 3.781, -6.229], [5.034, 3.771, -6.236], [3.782, 1.254, -5.34], [1.266, 1.261, -5.34], [1.256, 3.778, -5.349], [3.778, 3.773, -5.348], [1.258, 5.033, -4.45], [3.778, -0.007, -4.448], [1.26, 2.523, -4.449], [3.776, 2.517, -4.449], [2.518, 2.518, -3.561], [2.518, 0.0, -3.561], [0.0, 2.518, -3.561], [0.0, 0.0, -3.561], [2.518, 3.777, -2.67], [2.518, 1.259, -2.67], [0.0, 3.777, -2.67], [0.0, 1.259, -2.67], [3.777, 1.259, -1.78], [3.777, 3.777, -1.78], [1.259, 1.259, -1.78], [1.259, 3.777, -1.78], [3.777, 2.518, -0.89], [3.777, 5.036, -0.89], [1.259, 2.518, -0.89], [1.259, 5.036, -0.89], [0.0, 0.0, 0.0], [0.0, 2.518, 0.0], [2.518, 0.0, 0.0], [2.518, 2.518, 0.0], [0.0, 1.259, 0.89], [0.0, 3.777, 0.89], [2.518, 1.259, 0.89], [2.518, 3.777, 0.89], [1.259, 3.777, 1.78], [1.259, 1.259, 1.78], [3.777, 3.777, 1.78], [3.777, 1.259, 1.78], [1.259, 0.0, 2.67], [1.259, 2.518, 2.67], [3.777, 0.0, 2.67], [3.777, 2.518, 2.67], [2.518, 2.518, 3.561], [2.518, 0.0, 3.561], [5.036, 2.518, 3.561], [5.036, 0.0, 3.561], [0.005, 3.779, 4.449], [2.524, 1.255, 4.447], [5.037, 1.258, 4.447], [2.519, 3.78, 4.446], [1.263, 1.255, 5.329], [3.778, 3.771, 5.331], [1.263, 3.778, 5.336], [3.78, 1.246, 5.338], [1.258, 0.002, 6.227], [3.783, 2.512, 6.219], [1.27, 2.514, 6.22], [3.783, -0.012, 6.23], [0.004, 5.029, 7.112], [2.527, 2.509, 7.106], [2.519, 5.03, 7.107], [0.008, 2.509, 7.098], [0.007, 3.765, 8.005], [2.526, 3.769, 8.011], [0.008, 1.256, 8.012], [2.522, 1.254, 8.011], [3.792, 3.762, 8.812], [1.257, 3.78, 8.811], [3.786, 1.26, 8.811], [1.26, 1.255, 8.816], [3.681, 3.772, 10.555], [3.682, 1.256, 10.554], [1.368, 3.775, 10.555], [1.369, 1.257, 10.558], [0.009, 2.515, 11.861], [0.009, 5.032, 11.861], [1.371, 1.257, 13.267], [1.371, 3.775, 13.267], [3.681, 1.258, 13.268], [3.681, 3.776, 13.268], [0.01, 5.032, 14.627], [0.01, 2.514, 14.627], [1.378, 3.774, 15.993], [1.378, 1.256, 15.993], [3.676, 3.775, 15.994], [3.676, 1.257, 15.994], [0.012, 5.031, 17.359], [0.012, 2.513, 17.359], [1.379, 3.773, 18.727], [1.379, 1.255, 18.727], [3.677, 3.774, 18.729], [3.677, 1.256, 18.729], [0.013, 5.03, 20.091], [0.013, 2.512, 20.091]]}, "structure_relaxed_in_r2scan": {"lattice_angstrom": [[5.035, 0.0, 0.0], [0.0, 5.035, 0.0], [-2.518, 1.258, 33.946]], "species": ["Si", "Si", "Si", "Si", "Fe", "Fe", "Si", "Si", "Si", "Si", "N", "N", "N", "N", "C", "C", "C", "C", "C", "C", "C", "C", "C", "C", "C", "C", "C", "C", "C", "C", "C", "C", "C", "C", "C", "C", "C", "C", "C", "C", "C", "C", "C", "C", "C", "C", "C", "C", "C", "C", "C", "C", "C", "C", "C", "C", "C", "C", "C", "C", "C", "C", "C", "C", "C", "C", "C", "C", "C", "C", "C", "C", "C", "C", "C", "C", "C", "C", "C", "C", "C", "C", "C", "C", "C", "C", "N", "N", "N", "N", "Si", "Si", "Si", "Si", "Fe", "Fe", "Si", "Si", "Si", "Si", "Fe", "Fe", "Si", "Si", "Si", "Si", "Fe", "Fe", "Si", "Si", "Si", "Si", "Fe", "Fe"], "cartesian_positions_angstrom": [[1.155, 2.517, -12.424], [1.155, -0.0, -12.424], [3.881, 5.035, -12.424], [3.881, 2.517, -12.424], [2.518, 1.258, -11.004], [2.518, 3.776, -11.004], [3.879, -0.0, -9.684], [1.157, 5.035, -9.684], [1.157, 2.518, -9.684], [3.879, 2.518, -9.683], [1.26, 5.036, -7.936], [3.773, -0.0, -7.936], [1.263, 2.518, -7.936], [3.775, 2.519, -7.935], [2.516, 5.036, -7.133], [-0.002, 0.002, -7.131], [5.037, 2.516, -7.132], [2.519, 2.517, -7.133], [0.001, 1.26, -6.227], [2.518, 1.259, -6.227], [2.518, 3.777, -6.23], [5.034, 3.776, -6.232], [3.778, 1.259, -5.341], [1.26, 1.259, -5.341], [1.257, 3.777, -5.346], [3.777, 3.777, -5.345], [1.259, 5.034, -4.45], [3.776, -0.001, -4.449], [1.259, 2.52, -4.45], [3.776, 2.519, -4.449], [2.518, 2.518, -3.561], [2.518, 0.0, -3.561], [0.0, 2.518, -3.561], [0.0, 0.0, -3.561], [2.518, 3.777, -2.67], [2.518, 1.259, -2.67], [0.0, 3.777, -2.67], [0.0, 1.259, -2.67], [3.777, 1.259, -1.78], [3.777, 3.777, -1.78], [1.259, 1.259, -1.78], [1.259, 3.777, -1.78], [3.777, 2.518, -0.89], [3.777, 5.036, -0.89], [1.259, 2.518, -0.89], [1.259, 5.036, -0.89], [0.0, 0.0, 0.0], [0.0, 2.518, 0.0], [2.518, 0.0, 0.0], [2.518, 2.518, 0.0], [0.0, 1.259, 0.89], [0.0, 3.777, 0.89], [2.518, 1.259, 0.89], [2.518, 3.777, 0.89], [1.259, 3.777, 1.78], [1.259, 1.259, 1.78], [3.777, 3.777, 1.78], [3.777, 1.259, 1.78], [1.259, 0.0, 2.67], [1.259, 2.518, 2.67], [3.777, 0.0, 2.67], [3.777, 2.518, 2.67], [2.518, 2.518, 3.561], [2.518, 0.0, 3.561], [5.036, 2.518, 3.561], [5.036, 0.0, 3.561], [0.003, 3.777, 4.45], [2.516, 1.258, 4.451], [5.036, 1.259, 4.451], [2.515, 3.777, 4.451], [1.258, 1.258, 5.341], [3.777, 3.776, 5.336], [1.258, 3.776, 5.343], [3.777, 1.257, 5.339], [1.258, -0.0, 6.234], [3.777, 2.518, 6.23], [1.26, 2.516, 6.233], [3.777, -0.002, 6.231], [-0.002, 5.034, 7.118], [2.519, 2.516, 7.118], [2.518, 5.034, 7.117], [-0.0, 2.516, 7.116], [-0.002, 3.775, 8.021], [2.518, 3.776, 8.021], [-0.0, 1.258, 8.022], [2.518, 1.257, 8.02], [3.78, 3.777, 8.827], [1.255, 3.774, 8.824], [3.779, 1.259, 8.826], [1.256, 1.26, 8.825], [3.675, 3.776, 10.574], [3.675, 1.258, 10.574], [1.361, 3.776, 10.572], [1.361, 1.258, 10.573], [0.001, 2.517, 11.894], [0.001, 5.035, 11.894], [1.364, 1.258, 13.312], [1.364, 3.776, 13.312], [3.673, 1.258, 13.312], [3.673, 3.776, 13.312], [0.001, 5.034, 14.678], [0.0, 2.517, 14.677], [1.373, 3.776, 16.044], [1.373, 1.258, 16.044], [3.663, 3.776, 16.044], [3.663, 1.258, 16.044], [0.0, 5.034, 17.416], [0.0, 2.517, 17.416], [1.373, 3.775, 18.789], [1.373, 1.258, 18.789], [3.663, 3.776, 18.789], [3.663, 1.258, 18.789], [0.0, 5.034, 20.156], [0.0, 2.516, 20.156]]}}], "notes_on_the_results": {"notes": ["the search could add or remove atoms at the chemical potentials given, as if from a reservoir, and the interface energy includes what that gained; had the two crystals been their only source, with pure elements left over, the same cells would give 2.68 J/m², or less if those elements reacted in turn"]}, "run_times": ["structure search with the learned potential PET-MAD, 5 runs (114 to 158 atoms): 926 to 1,155 s each on 16 vCPUs (AMD EPYC).", "r²SCAN relaxation in our DFT code, 2 runs (114 to 124 atoms): 187 to 293 s each on 16 vCPUs (Intel Xeon).", "r²SCAN single point in our DFT code, 2 runs (114 to 124 atoms): 401 to 748 s each on 16 vCPUs (Intel Xeon)."]}